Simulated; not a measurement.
{"formula": "YIrBi", "space_group": "F-43m", "property": "Mössbauer parameters", "of": {"nucleus": "193Ir"}, "method": {"name": "r²SCAN+rVV10", "program": "dft", "known_error": "In our tests its isomer shifts missed 7 measured ones by 0.12 mm/s on average, of a range of 2.5, but none was in an alloy."}, "notes": ["The parameters are for atoms at rest. They are calculated with harder PAW data than usual. Velocities are for the γ ray of 73 keV.", "The isomer shift is against Ir metal, from the density at the nucleus by a straight line that is fitted to the measured shifts of 7 sites. So few sites make the known error itself unsure, and five of them are complex ions, which we calculated in salts of our own choice.", "The values leave out spin–orbit coupling."], "values": {"sites": {"Ir": {"isomer_shift_mm_per_s": 0.22, "quadrupole_splitting_mm_per_s": 0}}}, "structure": {"cell": {"a": 6.632}, "sites": [["Y", "4a", 0, 0, 0], ["Ir", "4c", 0.25, 0.25, 0.25], ["Bi", "4b", 0.5, 0.5, 0.5]], "relaxed_in": "r²SCAN+rVV10", "starting_structure": "a calculated one from the Open Quantum Materials Database"}, "ground_state": {"method": "r²SCAN+rVV10", "program": "dft", "energy_above_hull_meV_per_atom": 110, "magnetic_order": "none"}, "notes_on_the_results": {"notes": ["By Löwdin's projections, Ir's d orbitals hold 8.28 electrons. These counts move charge from anions to cations, so they compare only between sites with like neighbours, and to about 0.03 electron."]}, "run_times": {"this_property": ["r²SCAN+rVV10 single point with electric field gradients, 2 runs (3 atoms, 800 eV cutoff): 36 s (5,488 k-points) and 65 s (24×24×24 k-mesh) on 4 vCPUs (Intel Xeon).", "r²SCAN+rVV10 single point (3 atoms, 14×14×14 k-mesh): 17 s on 4 vCPUs (Intel Xeon).", "Together these used 7.9 vCPU-minutes."]}}